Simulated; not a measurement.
{"material": "amorphous SiO₂/largely crystalline HfO₂ with an oxide layer of 75% W and 25% Ge", "family": "dipole layers between amorphous silica and largely crystalline hafnia", "design": {"dopant": "W", "codopant": "Ge", "share": 25}, "added_cations_1e14_per_cm2": {"Ge": 1.81, "W": 5.44}, "method": "Learned potentials made this structure. NEP89 quenched the two films, and PET-MAD relaxed them, and then, with every mass set to 25 u, melted the middle of the stack at 5000 K, held it at 3200 K for 4.5 ps, cooled it to 1400 K in 9 ps and then to 100 K, and relaxed it. r²SCAN at 500 eV (PAW, Γ point, dipole correction) then relaxed it for up to 12 steps, towards 0.12 eV/Å. Atoms tagged 0 stayed where the potentials put them, and those tagged 2 moved as one body. The undoped stacks' and crystalline oxides' values were calculated beforehand in the DFT code, with the same PAW files. A threshold shift is the vacuum step of a blank, which is the same stack with a layer of HfO₂, less this stack's.", "check_against_measurements": "This method missed its check: for six elements, differences between mean shifts were 0.32 V off, where 0.25 was allowed and predicting no change gives 0.44. That supports a large change's direction, and not its size. The other quantities are unchecked. No measured shift was compared for Ge. No measured shift was compared for W.", "limits": "There is no silicon channel, gate metal or fixed charge, and the layer was put at the interface by hand. The potentials have no explicit long-range electrostatics. PET-MAD's energies favour large dipoles more than r²SCAN's do, so it probably exaggerates differences between layers. The slab's free faces can set its gap. The melt's height is fixed by an assumed volume for each oxide, which the added thickness mostly repeats.", "note": "This is one small glass. Its step scatters from glass to glass by 0.6 to 1.2 V, depending on the layer, so only the mean of many is a prediction. A state's shares are as the DFT code divides it among the atoms, and another division would give other shares.", "zero_of_the_shifts": "The blank only adds HfO₂ to HfO₂, which should shift nothing, yet its vacuum step lies 0.26 ± 0.05 V from that of the stack with no layer, for an unknown cause. So the zero of these shifts is unsure by about that much, and those from the blank were mostly more negative than the measured ones.", "threshold_shift_of_all_cells_V": {"mean": -0.291, "standard_error": 0.09, "cells": 120, "mean_from_the_stack_with_no_layer": -0.028}, "r2SCAN": {"vacuum_step_hafnia_less_silica_eV": -1.978, "slab_gap_eV": 3.02, "highest_filled_state_shares": {"O": 0.96, "Si": 0.0, "Hf": 0.02, "W": 0.0, "Ge": 0.02}, "lowest_empty_state_shares": {"O": 0.36, "Si": 0.0, "Hf": 0.06, "W": 0.58, "Ge": 0.0}, "threshold_shift_V": 0.352, "largest_force_left_eV_per_angstrom": 0.086, "dopants": {"Ge": {"effective_coordination_number": 4.14, "oxygen_bond_angstrom": 1.789, "share_of_its_oxygens_on_Si": 0.14, "share_of_its_oxygens_on_Hf": 0.43}, "W": {"effective_coordination_number": 4.34, "oxygen_bond_angstrom": 1.824, "share_of_its_oxygens_on_Si": 0.12, "share_of_its_oxygens_on_Hf": 0.5}}, "Si_O_Si_bridges": 46, "oxygens_on_one_Si": 4, "O_O_bonds": 0}, "structure_from_the_learned_potentials": {"cell_angstrom": [10.5, 10.5, 31.0], "elements": "O Si O O O O O O O O O O O Si Si Si O O Si Si O O O O Si Si O Si Si O Si O Si O O O O Si O Si Si O O O Si O O O O O Si O O O O O O O Si O Si O Si O O Si Si Si Si O O O O Hf O O O Hf O O O Hf O O Hf O O Hf Hf O O Hf O O O O Hf O O O O Hf Hf O Hf O Hf Hf O Hf O O O Hf O O Hf O O Hf O O O Hf Hf O Hf O O O O Hf Hf O O Hf O O O O O Hf O O O O W O O O O W O O W O O O W O O Ge O O Ge O O O W O O O O W", "tags": "100110001110111100110010000011100110110001111101011010011110000111001100121121222111221122211111122121222221211212221121221121112212211221112221111111111111111111111111111111", "positions_angstrom": [[8.295, 8.732, 12.898], [8.002, 7.991, 6.373], [7.133, 3.147, 7.744], [7.932, 6.547, 9.78], [1.26, 5.611, 10.84], [8.863, 3.274, 5.836], [6.727, 7.056, 5.986], [1.797, 2.548, 8.823], [10.101, 7.04, 12.292], [4.362, 5.27, 13.027], [3.481, 6.776, 11.132], [3.029, 1.208, 6.909], [0.149, 9.668, 12.361], [6.269, 0.993, 11.279], [10.02, 3.303, 12.108], [3.515, 6.619, 12.758], [7.755, 9.486, 5.711], [6.931, 1.698, 5.487], [4.941, 4.537, 11.699], [3.692, 0.113, 12.172], [6.109, 5.636, 8.119], [7.339, 0.576, 7.847], [0.032, 3.349, 10.576], [2.779, 5.827, 8.724], [5.842, 5.8, 6.532], [6.678, 1.872, 8.614], [9.803, 2.257, 8.292], [6.895, 0.259, 6.289], [4.908, 9.228, 9.877], [1.976, 6.494, 13.246], [0.754, 5.914, 12.355], [10.271, 7.116, 8.504], [10.006, 3.238, 6.973], [2.219, 0.736, 12.179], [5.832, 3.384, 12.328], [5.298, 10.439, 6.291], [5.921, 5.428, 10.78], [7.243, 2.931, 12.964], [10.113, 4.796, 7.419], [2.876, 5.554, 7.125], [8.895, 7.682, 9.162], [6.961, 1.991, 10.177], [8.438, 3.497, 12.049], [6.222, 10.059, 10.47], [9.61, 8.522, 11.928], [10.418, 1.835, 12.696], [8.03, 8.326, 7.958], [3.636, 4.225, 10.74], [1.516, 6.285, 6.54], [4.703, 1.243, 11.613], [0.654, 0.628, 11.897], [4.183, 9.732, 8.456], [7.136, 1.284, 12.649], [0.881, 2.665, 6.324], [4.234, 6.1, 6.401], [9.255, 8.693, 10.368], [4.063, 10.249, 13.704], [3.806, 9.392, 11.078], [2.776, 5.559, 10.296], [3.01, 3.944, 6.931], [10.464, 6.344, 7.08], [6.355, 4.455, 5.717], [4.367, 0.51, 7.494], [0.183, 4.523, 12.935], [0.375, 0.795, 10.293], [6.337, 6.362, 9.555], [2.219, 2.569, 7.243], [7.271, 3.165, 6.131], [0.37, 2.21, 9.508], [5.499, 7.755, 9.58], [9.401, 7.14, 6.074], [5.075, 1.674, 8.397], [5.377, 9.143, 20.074], [9.088, 10.002, 25.085], [0.284, 9.823, 21.532], [7.016, 3.14, 18.166], [5.587, 8.538, 23.692], [9.141, 5.589, 21.382], [2.087, 0.761, 23.505], [2.088, 3.286, 23.693], [7.338, 0.795, 25.461], [7.266, 8.233, 20.114], [2.302, 4.29, 19.921], [0.449, 4.587, 21.572], [7.336, 7.42, 23.982], [3.836, 6.046, 25.453], [5.741, 2.517, 15.807], [3.899, 2.984, 20.303], [2.088, 10.003, 25.086], [3.839, 8.854, 25.513], [9.086, 0.756, 23.502], [5.488, 0.24, 21.485], [7.579, 1.897, 21.87], [3.787, 4.997, 17.461], [8.988, 9.369, 19.842], [7.346, 7.125, 21.805], [7.259, 3.121, 20.242], [3.838, 0.796, 25.456], [2.088, 8.536, 23.694], [1.076, 3.373, 17.907], [5.588, 6.012, 23.5], [2.18, 5.637, 21.444], [3.837, 2.171, 23.986], [9.087, 3.281, 23.697], [5.588, 4.755, 25.082], [7.334, 3.606, 25.512], [3.836, 7.422, 23.983], [0.564, 3.213, 19.985], [7.336, 8.854, 25.508], [5.377, 6.331, 17.617], [3.763, 1.795, 21.918], [0.339, 3.603, 25.512], [5.508, 4.172, 19.981], [5.588, 10.004, 25.085], [9.089, 8.533, 23.694], [0.335, 6.044, 25.462], [8.999, 0.425, 21.308], [3.938, 7.178, 21.633], [9.091, 6.005, 23.501], [1.959, 0.489, 21.398], [2.082, 6.01, 23.503], [3.838, 3.605, 25.511], [2.029, 7.09, 20.058], [0.23, 8.3, 20.124], [0.337, 7.416, 23.987], [9.375, 5.416, 17.329], [5.625, 5.648, 21.392], [5.951, 6.6, 19.638], [0.338, 8.852, 25.513], [7.337, 6.047, 25.453], [3.643, 9.778, 21.592], [2.087, 4.754, 25.085], [7.336, 2.168, 23.987], [0.187, 7.128, 21.816], [3.884, 4.578, 21.814], [0.338, 2.168, 23.986], [5.587, 3.288, 23.691], [9.081, 6.831, 19.722], [4.9, 7.578, 16.134], [0.194, 1.872, 21.651], [5.59, 0.762, 23.504], [9.088, 4.753, 25.085], [0.335, 0.793, 25.457], [8.667, 1.455, 19.421], [7.349, 7.679, 17.96], [5.665, 1.665, 20.198], [3.524, 8.375, 20.115], [9.146, 4.008, 19.985], [1.704, 4.729, 15.564], [4.135, 2.159, 18.336], [7.535, 3.619, 14.382], [9.073, 7.076, 17.545], [6.416, 0.605, 17.552], [8.935, 10.381, 15.228], [2.444, 3.874, 16.82], [3.972, 7.793, 18.517], [6.374, 9.344, 14.97], [8.784, 7.634, 15.727], [8.067, 9.017, 14.713], [7.35, 4.599, 21.687], [2.074, 9.498, 19.737], [7.871, 1.62, 17.841], [4.334, 7.769, 13.497], [7.287, 9.814, 21.584], [7.207, 3.588, 16.125], [3.19, 2.406, 16.038], [8.538, 2.335, 16.387], [4.134, 10.339, 16.385], [4.103, 8.836, 15.032], [2.09, 1.775, 19.927], [2.467, 8.542, 15.327], [0.069, 7.957, 17.995], [6.626, 5.182, 16.564], [4.807, 1.419, 16.887]]}, "structure_after_r2SCAN": {"cell_angstrom": [10.5, 10.5, 31.0], "elements": "O Si O O O O O O O O O O O Si Si Si O O Si Si O O O O Si Si O Si Si O Si O Si O O O O Si O Si Si O O O Si O O O O O Si O O O O O O O Si O Si O Si O O Si Si Si Si O O O O Hf O O O Hf O O O Hf O O Hf O O Hf Hf O O Hf O O O O Hf O O O O Hf Hf O Hf O Hf Hf O Hf O O O Hf O O Hf O O Hf O O O Hf Hf O Hf O O O O Hf Hf O O Hf O O O O O Hf O O O O W O O O O W O O W O O O W O O Ge O O Ge O O O W O O O O W", "tags": "100110001110111100110010000011100110110001111101011010011110000111001100121121222111221122211111122121222221211212221121221121112212211221112221111111111111111111111111111111", "positions_angstrom": [[8.189, 8.636, 12.927], [8.002, 7.991, 6.373], [7.133, 3.147, 7.744], [7.925, 6.545, 9.777], [1.208, 5.589, 10.822], [8.863, 3.274, 5.836], [6.727, 7.056, 5.986], [1.797, 2.548, 8.823], [10.087, 7.028, 12.315], [4.38, 5.26, 13.008], [3.429, 6.757, 11.134], [3.029, 1.208, 6.909], [0.036, 9.665, 12.386], [6.205, 0.983, 11.267], [9.948, 3.263, 12.129], [3.478, 6.57, 12.75], [7.755, 9.486, 5.711], [6.931, 1.698, 5.487], [4.904, 4.521, 11.659], [3.614, 0.1, 12.118], [6.109, 5.636, 8.119], [7.339, 0.576, 7.847], [-0.06, 3.312, 10.59], [2.779, 5.827, 8.724], [5.842, 5.8, 6.532], [6.678, 1.872, 8.614], [9.803, 2.257, 8.292], [6.895, 0.259, 6.289], [4.883, 9.209, 9.872], [1.956, 6.369, 13.248], [0.709, 5.87, 12.344], [10.271, 7.116, 8.504], [10.006, 3.238, 6.973], [2.14, 0.709, 12.123], [5.762, 3.327, 12.242], [5.298, 10.439, 6.291], [5.893, 5.406, 10.754], [7.107, 2.884, 13.007], [10.113, 4.796, 7.419], [2.876, 5.554, 7.125], [8.895, 7.682, 9.162], [6.949, 1.964, 10.183], [8.369, 3.468, 12.205], [6.183, 10.038, 10.486], [9.526, 8.488, 11.967], [10.352, 1.797, 12.702], [8.03, 8.326, 7.958], [3.58, 4.214, 10.735], [1.516, 6.285, 6.54], [4.628, 1.224, 11.56], [0.572, 0.598, 11.881], [4.183, 9.732, 8.456], [7.031, 1.243, 12.673], [0.881, 2.665, 6.324], [4.234, 6.1, 6.401], [9.214, 8.673, 10.396], [3.947, 10.248, 13.661], [3.757, 9.362, 11.054], [2.727, 5.548, 10.288], [3.01, 3.944, 6.931], [10.464, 6.344, 7.08], [6.355, 4.455, 5.717], [4.367, 0.51, 7.494], [0.132, 4.488, 12.924], [0.32, 0.78, 10.276], [6.33, 6.359, 9.55], [2.219, 2.569, 7.243], [7.271, 3.165, 6.131], [0.358, 2.205, 9.507], [5.478, 7.74, 9.58], [9.401, 7.14, 6.074], [5.075, 1.674, 8.397], [4.701, 8.905, 20.142], [8.384, 9.705, 25.135], [-0.4, 9.555, 21.604], [6.364, 2.995, 18.219], [4.883, 8.241, 23.742], [8.46, 5.31, 21.425], [1.384, 0.464, 23.555], [1.384, 2.99, 23.743], [6.634, 0.498, 25.511], [6.585, 7.983, 20.184], [1.634, 4.067, 19.96], [-0.224, 4.315, 21.605], [6.633, 7.123, 24.031], [3.132, 5.749, 25.503], [5.182, 2.474, 15.787], [3.214, 2.741, 20.347], [1.384, 9.706, 25.136], [3.135, 8.557, 25.563], [8.382, 0.459, 23.552], [4.82, 0.007, 21.522], [6.831, 1.6, 21.912], [3.159, 4.923, 17.502], [8.316, 9.115, 19.901], [6.65, 6.852, 21.857], [6.565, 2.871, 20.293], [3.134, 0.499, 25.506], [1.384, 8.24, 23.744], [0.452, 3.206, 17.938], [4.884, 5.716, 23.55], [1.497, 5.378, 21.492], [3.134, 1.874, 24.036], [8.384, 2.984, 23.747], [4.884, 4.458, 25.132], [6.631, 3.309, 25.561], [3.132, 7.125, 24.033], [-0.099, 2.977, 19.993], [6.633, 8.557, 25.558], [4.77, 6.244, 17.622], [3.072, 1.528, 21.961], [-0.365, 3.306, 25.561], [4.828, 3.92, 20.054], [4.885, 9.708, 25.135], [8.385, 8.236, 23.743], [-0.369, 5.747, 25.511], [8.312, 0.162, 21.352], [3.265, 6.919, 21.678], [8.387, 5.708, 23.55], [1.268, 0.239, 21.44], [1.378, 5.713, 23.553], [3.134, 3.308, 25.561], [1.362, 6.855, 20.122], [-0.447, 8.045, 20.202], [-0.367, 7.119, 24.037], [8.709, 5.197, 17.335], [4.939, 5.393, 21.433], [5.262, 6.372, 19.673], [-0.366, 8.556, 25.563], [6.633, 5.75, 25.503], [2.96, 9.524, 21.644], [1.383, 4.457, 25.134], [6.632, 1.872, 24.037], [-0.501, 6.842, 21.872], [3.194, 4.315, 21.872], [-0.366, 1.871, 24.035], [4.884, 2.991, 23.741], [8.403, 6.573, 19.773], [4.416, 7.618, 16.208], [-0.501, 1.6, 21.685], [4.886, 0.465, 23.554], [8.384, 4.456, 25.135], [-0.368, 0.496, 25.507], [7.945, 1.198, 19.458], [6.72, 7.477, 18.022], [4.944, 1.407, 20.198], [2.843, 8.143, 20.167], [8.466, 3.746, 20.035], [1.029, 4.722, 15.692], [3.44, 2.1, 18.314], [7.171, 3.566, 14.457], [8.441, 6.856, 17.617], [5.72, 0.514, 17.531], [8.685, 10.243, 15.323], [1.812, 3.806, 16.875], [3.278, 7.626, 18.55], [6.114, 9.285, 14.973], [8.286, 7.506, 15.817], [7.797, 8.927, 14.726], [6.667, 4.331, 21.74], [1.388, 9.265, 19.793], [7.188, 1.463, 17.874], [4.24, 7.75, 13.502], [6.608, 9.544, 21.638], [6.669, 3.496, 16.15], [2.598, 2.418, 15.973], [7.922, 2.178, 16.463], [3.544, 10.341, 16.293], [3.765, 8.832, 14.962], [1.408, 1.535, 19.971], [2.109, 8.514, 14.991], [-0.545, 7.69, 18.097], [6.001, 5.062, 16.589], [4.165, 1.422, 16.842]]}, "run_times": ["melt and quench of 2 cells with the learned potential PET-MAD, 64 runs (174 atoms): 2,269 to 6,109 s each on 4 vCPUs (AMD EPYC, Intel Xeon).", "r²SCAN relaxation, 127 runs (174 atoms): 127 to 1,361 s each on 16 vCPUs (AMD EPYC, Intel Xeon).", "HSE06 single point, 4 runs (174 atoms): 421 to 807 s each on 16 vCPUs (AMD EPYC, Intel Xeon)."]}